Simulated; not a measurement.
{"formula": "Sr2AgGa2", "space_group": "C2/m", "property": "orbital make-up of the electronic states", "method": {"name": "r²SCAN, with Löwdin's projections of the states", "program": "our DFT code", "known_error": "In our tests on 61 crystals, our DFT code and VASP agreed within 0.05 eV on a centre and 1 point on a share nine times in ten, but another choice of orbitals often changes a share by 10 to 60% of itself, and typically moves a centre by 0.1 eV, or by 0.3 for an early metal's d and 0.7 for a metal's p."}, "notes": ["Our DFT code projects the states on free atoms' orbitals, made orthogonal by Löwdin's method, and our own script averages over energy, so counts and shares are approximate.", "A shell's centre is the mean energy of the middle 80% of its filled states, over all its element's atoms, and its marks are the means around their 10% and 90% points. Its count includes its share of the bonds, so a formally empty shell has one too.", "Energies are from the Fermi level, and states are counted down to −12 eV, or −17 for Ga 4s and Ga 4p. A shell may have gaps between its marks, so its centre is a mean and needn't be a level. Weight in a distant band can pull a mark far out, and the centre too.", "Densities of states are of both spins, and are converged to about 5%, except beside narrow peaks and in dips. Those at the Fermi level are averaged over about 0.1 eV, so beside a steep edge they take in its tail.", "The rest of the states lies in shells that aren't named, such as most elements' outer s, or in no orbital, as between the atoms. Most metals' empty p shells aren't projected on, so their neighbours' counts and shares take in part of that weight.", "The empty d shell of Sr is projected on for the shares, and not for the counts.", "The d shell of Sr is wide enough to take in part of the neighbours' states, so its weight at the Fermi level can be too high."], "structure": {"cell": {"a": 11.14, "b": 4.785, "c": 11.558, "beta": 116.94}, "sites": [["Sr", "4i", 0.0897, 0, 0.3862], ["Sr", "4i", 0.3044, 0, 0.8392], ["Ag", "4i", 0.3976, 0, 0.1599], ["Ga", "4i", 0.0632, 0, 0.9337], ["Ga", "4i", 0.3933, 0, 0.3959]], "relaxed_in": "r²SCAN", "starting_structure": "a calculated one from the Alexandria database"}, "values": {"filled_shells": {"Ag 4d": {"electrons_per_atom": 9.8, "centre_eV": -4.89, "lower_mark_eV": -5.4, "upper_mark_eV": -4.4}, "Ga 4s": {"electrons_per_atom": 1.5, "centre_eV": -5.96, "lower_mark_eV": -7.6, "upper_mark_eV": -2.4}, "Ga 4p": {"electrons_per_atom": 2.9, "centre_eV": -1.53, "lower_mark_eV": -4.8, "upper_mark_eV": -0.2}}, "states_at_the_fermi_level_per_eV_per_atom": 0.45, "mean_states_per_eV_per_atom_in_ranges_from_the_fermi_level": {"−1.5 to 0 eV": 0.58, "−0.3 to 0 eV": 0.66, "0 to 0.3 eV": 0.42, "0 to 1.5 eV": 0.46}, "shares_at_the_fermi_level_percent": {"Ga 4p": 54, "Sr 4d": 35, "Ag 4d": 2, "Ga 4s": 2, "the rest": 6}, "states_at_the_fermi_level_per_eV_per_atom_of_its_element": {"Sr 4d": 0.4, "Ag 4d": 0.053, "Ga 4s": 0.021, "Ga 4p": 0.61}}, "ground_state": {"method": "r²SCAN", "program": "our DFT code", "energy_above_hull_meV_per_atom": 57, "magnetic_order": "none"}, "notes_on_the_results": {"notes": ["Within 1.5 eV of the Fermi level the density of states, per eV and atom and averaged over about 0.1 eV, is highest (0.84) at −0.35 eV. It stays above half of that from −1.18 to +0.03 eV. Within 1.5 eV of the Fermi level it is lowest (0.28) at +1.00 eV."]}, "run_times": {"this_property": ["Our DFT code, r²SCAN single point with density of states, 2 runs (10 atoms, 8×8×8 k-mesh, 15×15×15 k-mesh for the density of states): 3.2 to 3.6 min each on 16 vCPUs (Intel Xeon).", "Of these, the runs added for the analysis of the shells (methods run: r²SCAN) used 51 vCPU-minutes.", "Of these, the runs added for the analysis of the Fermi level (methods run: r²SCAN) used 57 vCPU-minutes.", "A calculation may also rest on runs that weren't added for it."]}}